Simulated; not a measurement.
{"step": "CH3N* → CH2N* + H*", "face": "Ni(111)", "about": "Part of a network of reactions for the thermal atomic layer deposition of Ni on itself. The slab was cut from the crystal at rev-vdW-DF2's lattice (a = 3.497 Å), and is 6.1 Å thick, with its lowest 50% of atoms held. It's a magnet in rev-vdW-DF2, with up to 0.7 μB on an atom, and the learned potentials that proposed its structures take no spin. In rev-vdW-DF2's tests of this slab with Cl, CO and an adatom, a finer k-mesh than the energies' moved an energy of adsorption by up to 0.01 eV (0.8%), a wider cell (where the site was the same) by 0.007 eV (0.4%), and more held layers by 0.01 eV (0.6%), where the percentages are of those energies' mean size. r²SCAN+rVV10 makes the clean slab a stronger magnet than rev-vdW-DF2 does (0.81 μB an atom against 0.65), and can stand apart on it: counted from CH₄ and H₂, it puts a C atom 0.48 eV higher, against at most 0.13 on the pure metals without spin.", "method": "Plane-wave PAW DFT in our DFT code. rev-vdW-DF2 made the structures and vibrations, from starts that learned potentials proposed, and r²SCAN+rVV10, optB88-vdW and RPBE are single points on those structures. optB88-vdW is close kin to rev-vdW-DF2, so their agreement shows little, and RPBE has no dispersion, so it binds large fragments too weakly. A star marks what is adsorbed. Each fragment is alone in its cell on a clean face, where a film that grows is crowded and rough. Energies are electronic, with no zero-point energy unless they say so. The slab is Ni64, with its lowest 32 atoms held, in a cell of 0.85 nm² by 22.5 Å, with a dipole correction. Its k-mesh is 2×2 shifted for structures and 3×3 shifted for energies, which are extrapolated from a Gaussian smearing of 0.2 eV. Each energy had a search for lower electronic states. rev-vdW-DF2's also tested for a magnet, and the other methods have spin only where it found one. Wavenumbers are with the slab held still, so by the reduced mass the stretch of a bond to one of its atoms is too low, by up to about half where that atom is much the lighter. Reactants and products are each at their lowest found, and apart, from runs that aren't among those timed here. Atoms count as bonded within 1.22 times the sum of their covalent radii plus 0.1 Å, and hollows of different stacking aren't told apart.", "search": "The learned potential PET-MAD began 18 scans and 40 guesses with the bonds half made, and refined the lowest, which it also tried at 24 other places. Another learned potential climbed from 32 copies of the lowest tops. DFT tried 2 of the lowest paths, and a lower one may exist. Moves between sites and conformers are taken to be faster than the step. One calculator jumped between all these structures, which is the likely cause of any warning on its trajectory's energy.", "known_errors": ["Against 15 barriers of small molecules on Ru, Rh, Ir and NiAl, derived from measurements (three are those of functionals that match molecular beams, one of them RPBE), the mean absolute error was 0.41 eV (46% of the mean size) in rev-vdW-DF2, 0.50 (55%) in r²SCAN+rVV10, 0.35 (39%) in optB88-vdW and 0.16 (18%) in RPBE. On average rev-vdW-DF2 put the 7 from the gas 0.56 eV (77%) too low, the 5 splittings on the surface 0.29 eV (31%) too low and the 3 recombinations 0.28 eV (22%) too high. In rev-vdW-DF2, 29 differences between them of over 0.2 eV (0.87 on average) were 58% off, and 86% had the right sign. So rev-vdW-DF2 missed our pass mark (0.2 eV and 25%, with differences under 50% off and 85% right in sign). RPBE met it. Trends between faces are barely tested. No measured case had a halogen, a precursor or a large ligand, or was on Mo or a silicide.", "A random 162 steps were searched again on PET-MAD alone, about three times as hard and from another seed. In rev-vdW-DF2 its top was over 0.1 eV lower (about 14% of a typical barrier) in 24, and that much higher in 11. Only 10 of the lower ones were converged saddles that lead to the products, and those were at most 0.5 eV lower.", "As a test of the program alone, VASP made r²SCAN+rVV10 single points on the same structures for 1099 steps of smaller fragments without spin. Its barriers differed from our DFT code's by a mean 0.004 eV (0.6% of their mean size), and by at most 0.03."], "outcome": "The top is a saddle that was converged on DFT's forces, with a negative curvature along its mode. DFT relaxations from its two sides gave the structures before and after it. Those could stop at 0.05 eV/Å, so either may be a shelf and no true minimum.", "top_above_the_reactants_eV": {"rev-vdW-DF2": 0.88, "r²SCAN+rVV10": 0.75, "optB88-vdW": 0.96, "RPBE": 1.04, "range": "0.29 eV, 32% of their mean size (0.21 eV without RPBE)"}, "reaction_energy_eV": {"rev-vdW-DF2": 0.12, "r²SCAN+rVV10": -0.01, "optB88-vdW": 0.17, "RPBE": 0.31, "range": "0.32 eV, 210% of their mean size (0.18 eV without RPBE)", "signs": "too near zero to tell"}, "rates": {"about": "By transition-state theory, at kT/h over the highest in free energy of the top and the two sides, with no tunnelling, diffusion or count of equivalent paths. Where two fragments meet, a constant is per site, and is to be multiplied by both coverages. The adsorbate's atoms vibrate harmonically on a rigid slab, with imaginary modes and those under 50 cm⁻¹ raised to that, which understates the entropy of what is loosely bound.", "°C": [200, 300, 400], "forward": {"rev-vdW-DF2_zero_point_change_to_the_top_eV": -0.15, "rev-vdW-DF2_prefactor_over_the_top_at_300_°C_per_s": "3.3e+12", "log10_rate_constant_per_s": {"rev-vdW-DF2": [4.8, 6.2, 7.1], "r²SCAN+rVV10": [6.1, 7.3, 8.1], "optB88-vdW": [3.9, 5.4, 6.5], "RPBE": [3.0, 4.7, 5.9], "range": [3.1, 2.6, 2.2], "range_without_RPBE": [2.2, 1.9, 1.6]}}, "backward": {"rev-vdW-DF2_zero_point_change_to_the_top_eV": -0.02, "rev-vdW-DF2_prefactor_over_the_top_at_300_°C_per_s": "1.1e+13", "log10_rate_constant_per_s": {"rev-vdW-DF2": [5.1, 6.5, 7.5], "r²SCAN+rVV10": [5.1, 6.5, 7.5], "optB88-vdW": [4.8, 6.3, 7.3], "RPBE": [5.4, 6.8, 7.8], "range": [0.6, 0.5, 0.5], "range_without_RPBE": [0.3, 0.2, 0.2]}}}, "in_rev-vdW-DF2": {"apart": {"CH3N*": "N to 3 Ni", "CH2N*": "C to 1 Ni; N to 3 Ni", "H*": "H to 3 Ni"}, "along_the_path": {"before": {"eV_against_the_top_on_the_structures_mesh": -0.84, "parting_C1–H4_Å": 1.1, "bonded": "N to 3 Ni"}, "top": {"eV_against_the_top_on_the_structures_mesh": 0.0, "parting_C1–H4_Å": 1.5, "bonded": "C to 1 Ni; H to 1 Ni; N to 3 Ni"}, "after": {"eV_against_the_top_on_the_structures_mesh": -0.67, "parting_C1–H4_Å": 2.63, "bonded": "C to 1 Ni; H to 3 Ni; N to 3 Ni"}}, "at_the_top": {"bonds_to_the_slab_Å": {"C1–Ni(s)": [2.09], "H4–Ni(s)": [1.56], "N5–Ni(s)": [1.83, 1.84, 1.94]}, "own_bonds_Å": {"C1–H2": 1.1, "C1–H3": 1.1, "C1–N5": 1.39}, "bader_charge_e": -0.58, "bader_charges_e": {"C1": 0.35, "H2": 0.07, "H3": 0.07, "H4": -0.04, "N5": -1.01}, "work_function_eV": {"clean": 5.33, "with_it": 4.69}, "d_band_centre_of_the_bonded_atoms_when_clean_eV": -1.46, "moment_of_the_cell_μB": {"clean": 41.45, "with_it": 40.55}, "largest_move_of_a_slab_atom_Å": 0.14, "wavenumbers_cm-1": "937i 145 255 309 425 447 465 905 1099 1110 1180 1427 1690 2958 3040", "structure_Å": "C1 0.00 0.00 2.14; H2 0.93 -0.12 2.71; H3 -0.92 -0.17 2.71; H4 0.07 -1.34 1.46; N5 -0.02 1.04 1.22; Ni(s) -0.03 -0.55 0.12; Ni(s) 1.25 1.70 0.09; Ni(s) -1.31 1.70 0.09"}}, "run_times": ["a search for a fragment's poses with the learned potential PET-MAD (69 atoms): 160 s on 16 vCPUs (Intel Xeon).", "a search for a step's saddles with the learned potential PET-MAD (69 atoms): 704 s on 16 vCPUs (Intel Xeon).", "rev-vdW-DF2 search for a saddle and its ends in our DFT code, with the learned potential PET-MAD choosing the steps (69 atoms): 722 s on 16 vCPUs (AMD EPYC).", "rev-vdW-DF2 relaxation of a slab in our DFT code (64 atoms): 78 s on 16 vCPUs (AMD EPYC).", "rev-vdW-DF2 single point on a slab in our DFT code, with a search for lower electronic states, 3 runs (64 to 69 atoms): 145 to 273 s each on 16 vCPUs (AMD EPYC, Intel Xeon).", "r²SCAN+rVV10 single point on a slab in our DFT code, with a search for lower electronic states, 2 runs (64 to 69 atoms): 550 to 880 s each on 16 vCPUs (Intel Xeon).", "optB88-vdW single point on a slab in our DFT code, with a search for lower electronic states, 2 runs (64 to 69 atoms): 158 to 494 s each on 16 vCPUs (AMD EPYC, Intel Xeon).", "RPBE single point on a slab in our DFT code, with a search for lower electronic states, 2 runs (64 to 69 atoms): 123 to 316 s each on 16 vCPUs (AMD EPYC, Intel Xeon).", "searches for saddles and their ends with a learned potential, and not DFT (69 atoms): 14 s on one shared H100.", "rev-vdW-DF2 force constants of an adsorbate by finite differences in our DFT code (69 atoms): 878 s on 16 vCPUs (Intel Xeon)."]}